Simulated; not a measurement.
{"formula": "UWB4", "space_group": "Cmmm", "property": "electric field gradients and quadrupole couplings", "method": {"name": "r²SCAN", "program": "dft", "known_error": "In our tests on 74 crystals, none a known magnet or with a U, 83 quadrupole couplings lay typically 10% from the measured ones, but small ones can be far off, and in four salts with nearly degenerate d orbitals Fe's Mössbauer splittings were mostly 1.6 to 3 times too large."}, "notes": ["The gradients are for atoms at rest. Vzz is the tensor's principal value of largest size. A coupling is the size of eQVzz/h, for the isotope's tabulated quadrupole moment Q (Stone, IAEA, INDC(NDS)-0833, 2021). A site's number counts its element's sites in the structure's order.", "Spin–orbit coupling is left out, which can move the gradients at and beside U and W. In our tests it moved some heavy elements' by next to nothing, and Bi's in Bi₂Se₃ by over half.", "We haven't compared a gradient at W with measurement, so the known error doesn't cover it.", "The gradients are those of the magnetic state, whose order, uneven filling of the orbitals or slight distortion can give a site a gradient or an asymmetry that the structure's symmetry forbids. Where it makes a site's atoms differ, the largest is given. An NQR line leaves out the hyperfine field of that order, which would split it.", "The remaining notes are on the crystal's structure and ground state.", "A partly filled 5f shell has several states in r²SCAN, and a calculation can end in one that is up to 0.1 eV per atom above the lowest, with another gap and another ranking of the magnetic orders. In our tests, r²SCAN's volumes for metals with moments on uranium ran from 4% too small to 7% too large.", "DFT can miss strong correlation in the 5f bands of uranium, so the real states at the Fermi level may be quite different.", "r²SCAN can give a metal moments that are too large, or that the real one lacks, and can choose the wrong order."], "caution": "Some of these results are doubtful; see the notes after them.", "structure": {"cell": {"a": 7.361, "b": 9.427, "c": 3.66}, "sites": [["U", "4i", 0, 0.2001, 0], ["W", "4g", 0.3216, 0, 0], ["B", "4h", 0.1208, 0, 0.5], ["B", "4j", 0, 0.4065, 0.5], ["B", "8q", 0.2249, 0.3415, 0.5]], "relaxed_in": "r²SCAN", "starting_structure": "a calculated one from the Materials Project"}, "values": {"sites": {"U": {"Vzz_1e21_V_per_m2": null}, "W": {"Vzz_1e21_V_per_m2": 9.3, "asymmetry": 0.78}, "B1": {"Vzz_1e21_V_per_m2": 0.56, "asymmetry": 0.07, "Vzz_axis": "along b", "isotope": "11B", "quadrupole_coupling_size_MHz": 0.549, "highest_NQR_line_MHz": 0.275}, "B2": {"Vzz_1e21_V_per_m2": 0.37, "asymmetry": 0.04, "Vzz_axis": "along c", "isotope": "11B", "quadrupole_coupling_size_MHz": 0.366, "highest_NQR_line_MHz": 0.183}, "B3": {"Vzz_1e21_V_per_m2": -0.43, "asymmetry": 0.44, "Vzz_axis": "at 21° to its shortest bond (to B)", "isotope": "11B", "quadrupole_coupling_size_MHz": 0.42, "highest_NQR_line_MHz": 0.217}}}, "ground_state": {"method": "r²SCAN", "program": "dft", "energy_above_hull_meV_per_atom": 0, "magnetic_order": "antiferromagnetic"}, "notes_on_the_results": {"notes": ["In 10²¹ V/m², Vzz comes out as −7.27 (asymmetry 0.07) at U. That isn't given as a value, since the f shell may be partly filled, and this calculation can't be relied on for which of its orbitals are filled.", "By Löwdin's projections, B1's p orbital along the axis of Vzz holds 0.77 electrons, and the two across it 0.87 each on average; B2's p orbital along the axis of Vzz holds 0.88 electrons, and the two across it 0.84 each on average; B3's p orbital along the axis of Vzz holds 0.85 electrons, and the two across it 0.83 each on average. These counts move charge from anions to cations, so they compare only between sites with like neighbours, and to about 0.03 electron. So small an imbalance says little about the gradient.", "At W, a coarser mesh of k-points may change the gradient by up to a quarter, or by 0.04 × 10²¹ V/m² where it is small.", "The remaining notes are on the crystal's structure and ground state.", "The ground state's moments on uranium are the spins alone, without the orbital moments that spin–orbit coupling brings. The real moments on uranium, and their order, may be quite different, and in many such metals they vanish."]}, "run_times": {"this_property": ["r²SCAN single point with electric field gradients, 2 runs (24 atoms, spin-polarised): 73 s (392 k-points) and 2.5 min (810 k-points) on 16 vCPUs.", "r²SCAN single point (24 atoms, 384 k-points, spin-polarised): 89 s on 16 vCPUs (AMD EPYC).", "Together these used 82 vCPU-minutes."]}}